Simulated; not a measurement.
{"formula": "MnGeAs2", "space_group": "I-42d", "property": "relaxed structure and ground state", "method": {"name": "vdW-DF3-opt2", "program": "VASP 6.6.1", "in_general": "The crystal is relaxed with density functional theory in VASP, a plane-wave PAW code, using vdW-DF3-opt2, a nonlocal van der Waals functional, with spin. DFT starts from a learned potential's guess (PET-MAD or PET-OMat) where that lies near the starting structure, and from the starting structure too where the guess goes far. A few collinear magnetic orders are tried wherever a moment survives, and the relaxation keeps the starting symmetry unless such an order lowers it. All this is at 0 K, for perfectly ordered crystals, without zero-point energy, spin–orbit coupling or a Hubbard U. VASP gives the energies, forces and stresses, and our own optimiser moves the atoms and the cell, with the stress corrected for the finite cutoff.", "caveats": ["This functional's exchange is a GGA's, which makes a magnetic insulator's gap far too narrow, or closes it. In our test rev-vdW-DF2 gave NiCl₂ 1.0 eV, where HSE06 gave 4.2."]}, "notes": ["This functional's exchange is a GGA's, which makes a magnetic insulator's gap far too narrow, or closes it. In our test rev-vdW-DF2 gave NiCl₂ 1.0 eV, where HSE06 gave 4.2."], "structure": {"cell": {"a": 5.779, "c": 11.045}, "sites": [["Mn", "4a", 0, 0, 0], ["Ge", "4b", 0, 0, 0.5], ["As", "8d", 0.2502, 0.25, 0.125]], "relaxed_in": "vdW-DF3-opt2", "starting_structure": "a calculated one from the Alexandria database", "before_relaxation": {"space_group": "I-42d", "cell": {"a": 5.791, "c": 11.388}, "sites": [["Mn", "4a", 0, 0, 0], ["Ge", "4b", 0, 0, 0.5], ["As", "8d", 0.2445, 0.25, 0.125]]}}, "values": {"volume_Å3_per_atom": 23.05, "density_g_per_cm3": 5.0, "formation_energy_eV_per_atom": 0.055, "band_gap_eV": 0.45, "least_direct_gap_eV": 0.66, "magnetic_order": "antiferromagnetic", "net_spin_moment_μB_per_formula_unit": 0.0, "largest_atomic_spin_moment_μB": 3.63}, "notes_on_the_results": {"notes": ["Relaxed MnGeAs₂: space group I-42d, 8 atoms in the primitive cell, 23.05 Å³ per atom, 5.00 g/cm³", "Neighbours: Mn has 4 As at 2.47 Å [MnAs₄ tetrahedron]. Ge has 4 As at 2.47 Å [GeAs₄ tetrahedron]. As has 2 Ge at 2.47 Å and 2 Mn at 2.47 Å. The shortest Mn–Mn distance is 4.00 Å, Mn–Ge 4.00 Å and Ge–Ge 4.00 Å.", "Formation energy: 0.055 eV per atom, from antiferromagnetic fcc Mn (space group Fm-3m, not its usual form), Ge (space group Fd-3m) and grey As (space group R-3m).", "Magnetism: antiferromagnetic, with no net moment. Spins are opposed in all of the Mn–Mn pairs at 4.00 Å and in none at 5.78 Å. The spins form alternating (001) layers, 2.8 Å apart. The moments within atomic spheres, whose radii are about 0.4 of each atom's shortest bond and so grow with it, are Mn ±3.63 μB.", "This is the lowest state found from six collinear starts. On the structure relaxed from parallel spins, rougher runs with fewer k-points give the states these energies in meV per Mn, by the share of Mn–Mn pairs that are opposed: this order (all at 4.02 Å and none at 5.73 Å), −116; 3/4 at 4.02 Å and half at 5.73 Å, −91; half at 4.02 Å and none at 5.73 Å, −39; half at 4.02 Å and all at 5.73 Å, −33; parallel, 0. With each relaxed and with the full k-points, this state lies 159 meV per Mn below parallel spins. The list leaves out further states, from −23 up. In the list, the states at −91, −39, −33 and 0 are metals.", "Band gap (vdW-DF3-opt2): 0.45 eV, indirect, from the zone-boundary point k = (0.5, 0.5, 0.5) to the zone-boundary point k = (0, 0, 1). The least direct gap is 0.66 eV, at a point near k = (0, 0, 0.33). Here k is in the reciprocal axes of the conventional cell."]}, "run_times": {"this_calculation": ["The learned potential PET-OMat, first guess at the structure, which DFT may not use (8 atoms): 14 s on 4 vCPUs (AMD EPYC).", "VASP, vdW-DF3-opt2 single point, 6 runs (8 atoms, spin-polarised): from 48 s (3×3×3 k-mesh, light settings) to 2.6 min (5×5×5 k-mesh) on 16 vCPUs, summing to 11 min.", "VASP, vdW-DF3-opt2 single point, 4 runs (16 atoms, 64 k-points, spin-polarised, light settings): 2.8 to 5.2 min each on 32 vCPUs, summing to 17 min.", "The learned potential PET-OMat, finite-difference Hessian to precondition DFT's relaxation, 2 runs (8 atoms): 7 to 10 s each on 4 vCPUs (AMD EPYC).", "VASP, vdW-DF3-opt2 relaxation, 2 runs (8 atoms, spin-polarised, 5 steps): 8.6 min (5×5×5 k-mesh) and 8.8 min (75 k-points) on 16 vCPUs (AMD EPYC).", "VASP, vdW-DF3-opt2 single point with band energies (8 atoms, 5×5×5 k-mesh, bands at 123 k-points, spin-polarised): 5.2 min on 16 vCPUs (AMD EPYC).", "Together these used 18 vCPU-hours."]}}